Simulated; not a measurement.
{"material": "NiGe on ZnTe(001)", "family": "semiconductors under one contact", "design": {"semiconductor": "ZnTe", "face": "(001)", "contact": "NiGe"}, "name": "NiGe on ZnTe(001)", "semiconductor": "ZnTe", "semiconductor_face": "(001)", "contact": "NiGe", "contact_structure": "MnP type", "contact_space_group": "Pnma", "spin": "none, so any magnetic order is left out", "terminating_element": null, "segregated_element": null, "method": "Periodic cells of alternating semiconductor and contact, each with two interfaces and its own orientation of the contact, which takes the strain. The learned potential PET-MAD chose each cell's endings and arrangement. Our DFT code then relaxed all but the semiconductor's middle in r²SCAN (PAW, 480 eV). A barrier joins r²SCAN's Fermi level to the bulk's HSE06 band edges through the electrostatic potential in that middle, with spin–orbit coupling in the valence edge. It and the interface energy are means of the cell's two interfaces. The interface energy is against the bulk semiconductor and the strained contact, whose strain energy is the learned potential's, at the chemical potentials given, which are in the middle of any range that is left free, and against the pure element for any added atoms. That with no reservoir has each cell at the potentials that favour it least, of those that the two crystals allow. A relaxation has settled once its forces are under 0.12 eV/Å and the next step promises under 0.03 eV, or once they are under 0.35 eV/Å and two steps have gained under 0.03 eV.", "check_against_measurements": {"summary": "The calculated electron barriers were compared with 84 published values, for cleanly laid metals and a few silicides on 16 semiconductors, and their difference between two semiconductors under one contact was 0.42 eV off (root mean square), or 0.38 eV without two partly finished cases. Diamond, SiC, GaN and ZnO were then set aside, as their barriers had been 0.6 to 1.2 eV off in separate checks of changing the contact, and on the other eleven it was 0.30 eV off, against 0.58 eV for predicting none, with barriers that were 0.16 eV too low on average, and nearly 0.4 eV on ZnS, ZnTe and CdTe. The difference between two contacts on one III–V crystal was worse than predicting none, and so was that between two nitrides or other such compounds on Si or Ge. On Ge, counting a later comparison, six of the seven contacts that were calculated under 0.35 eV measure 0.49 to 0.60. The ordered alloys, InAs, GaSb, AlSb, AlP, BP, BAs, BeTe, CdSe, the polar faces of CdS, compound contacts on any of these but Si and Ge, hole barriers, interface energies and the effect of changing the face are unchecked.", "properties": {"electron barrier": {"bar": "missed, with an error in a change of 0.42 eV, against a bar of 0.40 and 1.50 for predicting no change, once two partly finished cases are counted", "least_change_taken_as_resolved": "0.45 eV"}}, "failed": {"a barrier's change between two contacts on one III–V crystal": "an error in a change of 0.22 eV, against a bar of 0.40 and 0.17 for predicting no change", "a barrier's change between two nitrides or other such compounds on Si or Ge": "an error in a change of 0.36 eV, against a bar of 0.40 and 0.26 for predicting no change"}}, "notes": ["every interface is clean and at 0 K; the search lets the outer 3 to 4 Å of each crystal mix, which for a reactive metal can take up most or all of the contact, as that may be only 11 Å thick", "the search is short and can miss the lowest arrangement, and the barriers have no image lowering or band bending", "the k-mesh is shifted to leave out the zone's centre, so states at a band's very edge aren't sampled; a negative barrier means that the Fermi level lies in the band, and its size is rough", "VASP supplied the band edges' small steps from the k-mesh to the true extrema, and the spin–orbit shift"], "caution": "Some of these results are doubtful; see the notes after them.", "electron_barrier_eV": 1.12, "hole_barrier_eV": 0.84, "hse06_band_gap_eV": 1.96, "interface_energy_J_per_m2": 1.17, "interface_energy_with_no_reservoir_J_per_m2": 1.53, "values_are": "means over the cells", "cells_without_a_result": 0, "barrier_standard_error_eV": 0.17, "barrier_standard_error_is": "from these cells' scatter", "chemical_potentials_against_the_elements_eV": {"Zn": -0.57, "Te": -0.57, "Ni": -0.26, "Ge": -0.26}, "cells": [{"contact_face": "(110)", "contact_strains_percent": [5.4, -3.4], "area_angstrom2": 37.4, "formula": "Ge14Ni18Te18Zn16", "electron_barrier_eV": 0.95, "hole_barrier_eV": 1.01, "interface_energy_J_per_m2": 1.06, "k_mesh": [4, 4, 1], "largest_force_eV_per_angstrom": 0.036, "relaxation_settled": true, "thickest_mixed_layer_angstrom": 0.0, "contact_atoms": 32, "contact_atoms_over_3.6_angstrom_from_the_semiconductors": 20, "structure_from_the_learned_potential": {"lattice_angstrom": [[4.324, 4.324, 0.0], [-4.324, 4.324, 0.0], [-1.438, 1.412, 37.931]], "species": ["Ni", "Ni", "Ge", "Ge", "Ni", "Ni", "Ge", "Ni", "Ni", "Te", "Te", "Zn", "Zn", "Te", "Te", "Zn", "Zn", "Te", "Te", "Zn", "Zn", "Te", "Te", "Zn", "Zn", "Te", "Te", "Zn", "Zn", "Te", "Te", "Zn", "Zn", "Te", "Te", "Zn", "Zn", "Te", "Te", "Zn", "Zn", "Te", "Te", "Ni", "Ni", "Ge", "Ni", "Ni", "Ge", "Ge", "Ni", "Ni", "Ge", "Ge", "Ni", "Ni", "Ge", "Ge", "Ni", "Ni", "Ge", "Ge", "Ni", "Ni", "Ge", "Ge"], "cartesian_positions_angstrom": [[2.902, 5.374, -16.94], [-1.459, 5.359, -16.857], [-3.623, 4.367, -16.356], [-1.291, 3.179, -15.99], [0.875, 6.444, -15.526], [0.821, 2.228, -15.524], [2.038, 4.296, -15.016], [-0.116, 4.343, -14.356], [4.187, 4.349, -14.236], [-0.054, 6.484, -13.046], [-0.034, 2.185, -12.968], [2.074, 6.488, -11.462], [2.105, 2.161, -11.437], [-2.156, 4.32, -9.945], [2.177, 4.332, -9.948], [0.013, 4.323, -8.404], [-4.314, 4.331, -8.396], [0.001, 2.167, -6.888], [0.0, 6.486, -6.894], [2.162, 6.486, -5.35], [2.162, 2.162, -5.35], [-2.162, 4.324, -3.822], [2.162, 4.324, -3.822], [4.324, 4.324, -2.293], [0.0, 4.324, -2.293], [0.0, 2.162, -0.764], [0.0, 6.486, -0.764], [2.162, 6.486, 0.764], [2.162, 2.162, 0.764], [-2.162, 4.324, 2.293], [2.162, 4.324, 2.293], [4.324, 4.324, 3.822], [0.0, 4.324, 3.822], [0.0, 2.162, 5.35], [0.0, 6.486, 5.35], [2.16, 6.493, 6.869], [2.164, 2.166, 6.866], [2.148, 4.326, 8.408], [-2.163, 4.33, 8.41], [-0.013, 8.586, 9.907], [-0.008, 4.228, 9.932], [0.01, 6.444, 11.432], [-0.007, 2.099, 11.512], [-2.143, 6.337, 12.713], [2.169, 6.363, 12.811], [-2.207, 4.186, 13.485], [-0.054, 3.031, 13.99], [0.058, 7.292, 13.999], [1.013, 5.18, 14.449], [2.194, 2.855, 14.832], [3.187, 5.016, 15.336], [-1.121, 5.058, 15.401], [-3.398, 4.024, 15.905], [-0.878, 2.829, 16.192], [1.235, 6.128, 16.728], [1.231, 1.839, 16.782], [2.26, 4.051, 17.334], [-0.89, 5.839, 17.662], [0.142, 8.026, 18.191], [0.114, 3.728, 18.21], [-2.073, 2.694, 18.731], [0.459, 1.526, 19.071], [2.575, 4.818, 19.626], [-1.789, 4.822, 19.66], [-0.766, 7.027, 20.204], [0.43, 4.51, 20.497]]}, "structure_relaxed_in_r2scan": {"lattice_angstrom": [[4.324, 4.324, 0.0], [-4.324, 4.324, 0.0], [-1.466, 1.474, 37.9]], "species": ["Ni", "Ni", "Ge", "Ge", "Ni", "Ni", "Ge", "Ni", "Ni", "Te", "Te", "Zn", "Zn", "Te", "Te", "Zn", "Zn", "Te", "Te", "Zn", "Zn", "Te", "Te", "Zn", "Zn", "Te", "Te", "Zn", "Zn", "Te", "Te", "Zn", "Zn", "Te", "Te", "Zn", "Zn", "Te", "Te", "Zn", "Zn", "Te", "Te", "Ni", "Ni", "Ge", "Ni", "Ni", "Ge", "Ge", "Ni", "Ni", "Ge", "Ge", "Ni", "Ni", "Ge", "Ge", "Ni", "Ni", "Ge", "Ge", "Ni", "Ni", "Ge", "Ge"], "cartesian_positions_angstrom": [[2.877, 5.363, -16.915], [-1.46, 5.338, -16.834], [-3.636, 4.355, -16.351], [-1.321, 3.174, -15.96], [0.865, 6.427, -15.532], [0.785, 2.212, -15.51], [2.017, 4.264, -14.974], [-0.148, 4.339, -14.336], [4.171, 4.371, -14.23], [-0.043, 6.496, -13.071], [-0.015, 2.199, -12.96], [2.074, 6.509, -11.481], [2.122, 2.178, -11.443], [-2.149, 4.337, -9.936], [2.182, 4.35, -9.937], [0.018, 4.331, -8.412], [-4.308, 4.343, -8.404], [0.003, 2.176, -6.877], [0.002, 6.496, -6.885], [2.162, 6.486, -5.35], [2.162, 2.162, -5.35], [-2.162, 4.324, -3.822], [2.162, 4.324, -3.822], [4.324, 4.324, -2.293], [0.0, 4.324, -2.293], [0.0, 2.162, -0.764], [0.0, 6.486, -0.764], [2.162, 6.486, 0.764], [2.162, 2.162, 0.764], [-2.162, 4.324, 2.293], [2.162, 4.324, 2.293], [4.324, 4.324, 3.822], [0.0, 4.324, 3.822], [0.0, 2.162, 5.35], [0.0, 6.486, 5.35], [2.16, 6.498, 6.879], [2.167, 2.172, 6.875], [2.164, 4.332, 8.406], [-2.146, 4.338, 8.407], [0.006, 8.6, 9.912], [0.014, 4.231, 9.951], [0.034, 6.465, 11.433], [0.009, 2.112, 11.539], [-2.117, 6.326, 12.703], [2.178, 6.331, 12.803], [-2.218, 4.171, 13.447], [-0.051, 3.021, 13.999], [0.058, 7.257, 13.987], [1.027, 5.153, 14.434], [2.201, 2.831, 14.829], [3.191, 5.005, 15.312], [-1.109, 5.02, 15.388], [-3.393, 3.992, 15.878], [-0.882, 2.804, 16.203], [1.195, 6.097, 16.717], [1.226, 1.793, 16.772], [2.276, 4.039, 17.312], [-0.914, 5.834, 17.661], [0.149, 8.058, 18.187], [0.127, 3.754, 18.194], [-2.094, 2.691, 18.715], [0.432, 1.56, 19.072], [2.512, 4.835, 19.613], [-1.835, 4.803, 19.661], [-0.804, 7.048, 20.173], [0.385, 4.548, 20.5]]}}, {"contact_face": "(001)", "contact_strains_percent": [5.4, -3.2], "area_angstrom2": 112.2, "formula": "Ge72Ni73Te48Zn42", "electron_barrier_eV": 1.28, "hole_barrier_eV": 0.68, "interface_energy_J_per_m2": 1.27, "k_mesh": [4, 2, 1], "largest_force_eV_per_angstrom": 0.047, "relaxation_settled": true, "thickest_mixed_layer_angstrom": 0.0, "contact_atoms": 145, "contact_atoms_over_3.6_angstrom_from_the_semiconductors": 120, "structure_from_the_learned_potential": {"lattice_angstrom": [[8.647, 0.0, 0.0], [0.0, 12.971, 0.0], [-0.675, 5.902, 41.604]], "species": ["Ge", "Ge", "Ge", "Ge", "Ge", "Ge", "Ge", "Ge", "Ge", "Ge", "Ge", "Ge", "Ni", "Ni", "Ni", "Ni", "Ni", "Ni", "Ni", "Ni", "Ni", "Ni", "Ni", "Ni", "Ge", "Ge", "Ge", "Ge", "Ge", "Ge", "Te", "Te", "Te", "Te", "Te", "Te", "Zn", "Zn", "Zn", "Zn", "Zn", "Zn", "Te", "Te", "Te", "Te", "Te", "Te", "Zn", "Zn", "Zn", "Zn", "Zn", "Zn", "Te", "Te", "Te", "Te", "Te", "Te", "Zn", "Zn", "Zn", "Zn", "Zn", "Zn", "Te", "Te", "Te", "Te", "Te", "Te", "Zn", "Zn", "Zn", "Zn", "Zn", "Zn", "Te", "Te", "Te", "Te", "Te", "Te", "Zn", "Zn", "Zn", "Zn", "Zn", "Zn", "Te", "Te", "Te", "Te", "Te", "Te", "Zn", "Zn", "Zn", "Zn", "Zn", "Zn", "Te", "Te", "Te", "Te", "Te", "Te", "Zn", "Zn", "Zn", "Zn", "Zn", "Zn", "Te", "Te", "Te", "Te", "Te", "Te", "Ni", "Ge", "Ge", "Ge", "Ge", "Ge", "Ge", "Ni", "Ni", "Ni", "Ni", "Ni", "Ni", "Ni", "Ni", "Ni", "Ni", "Ni", "Ni", "Ge", "Ge", "Ge", "Ge", "Ge", "Ge", "Ge", "Ge", "Ge", "Ge", "Ge", "Ge", "Ni", "Ni", "Ni", "Ni", "Ni", "Ni", "Ni", "Ni", "Ni", "Ni", "Ni", "Ni", "Ge", "Ge", "Ge", "Ge", "Ge", "Ge", "Ge", "Ge", "Ge", "Ge", "Ge", "Ge", "Ni", "Ni", "Ni", "Ni", "Ni", "Ni", "Ni", "Ni", "Ni", "Ni", "Ni", "Ni", "Ge", "Ge", "Ge", "Ge", "Ge", "Ge", "Ge", "Ge", "Ge", "Ge", "Ge", "Ge", "Ni", "Ni", "Ni", "Ni", "Ni", "Ni", "Ni", "Ni", "Ni", "Ni", "Ni", "Ni", "Ge", "Ge", "Ge", "Ge", "Ge", "Ge", "Ge", "Ge", "Ge", "Ge", "Ge", "Ge", "Ni", "Ni", "Ni", "Ni", "Ni", "Ni", "Ni", "Ni", "Ni", "Ni", "Ni", "Ni"], "cartesian_positions_angstrom": [[5.193, 8.768, -14.906], [5.302, 2.42, -14.736], [2.263, 4.414, -14.744], [2.288, 10.869, -14.748], [8.056, 6.506, -14.69], [8.062, 0.061, -14.701], [8.427, 3.758, -13.623], [2.548, 8.13, -13.689], [8.456, 10.203, -13.601], [5.57, 12.42, -13.555], [5.554, 5.893, -13.536], [2.529, 1.637, -13.54], [3.235, 12.286, -13.212], [6.17, 10.021, -13.218], [3.221, 5.848, -13.19], [6.256, 3.536, -12.68], [0.263, 7.927, -13.077], [0.254, 1.437, -13.035], [4.656, 7.997, -12.752], [4.677, 1.512, -12.666], [7.659, 12.134, -12.461], [1.769, 3.723, -12.455], [1.841, 10.059, -12.381], [7.652, 5.736, -12.377], [4.031, 3.794, -12.29], [4.14, 10.341, -12.24], [6.848, 8.001, -12.002], [1.292, 12.442, -11.938], [6.896, 1.428, -11.862], [1.365, 6.17, -11.758], [6.613, 4.558, -10.199], [1.976, 8.616, -10.127], [6.697, 12.658, -9.908], [2.031, 4.249, -9.896], [2.213, 0.535, -9.719], [6.441, 8.995, -9.64], [4.407, 4.374, -8.591], [4.411, 12.887, -8.436], [4.103, 8.577, -8.491], [8.679, 8.627, -8.359], [8.523, 4.272, -8.402], [0.112, 12.98, -8.292], [4.376, 2.189, -6.97], [4.303, 6.455, -6.924], [4.306, 10.756, -6.895], [-0.029, 2.184, -6.825], [-0.003, 6.451, -6.877], [8.677, 10.797, -6.834], [6.486, 10.809, -5.35], [6.486, 2.162, -5.35], [6.486, 6.486, -5.35], [2.162, 10.809, -5.35], [2.162, 2.162, -5.35], [2.162, 6.486, -5.35], [6.486, 12.971, -3.822], [6.486, 4.324, -3.822], [6.486, 8.647, -3.822], [2.162, 12.971, -3.822], [2.162, 4.324, -3.822], [2.162, 8.647, -3.822], [0.0, 8.647, -2.293], [0.0, 0.0, -2.293], [0.0, 4.324, -2.293], [4.324, 8.647, -2.293], [4.324, 0.0, -2.293], [4.324, 4.324, -2.293], [0.0, 10.809, -0.764], [0.0, 2.162, -0.764], [0.0, 6.486, -0.764], [4.324, 10.809, -0.764], [4.324, 2.162, -0.764], [4.324, 6.486, -0.764], [2.162, 6.486, 0.764], [2.162, 10.809, 0.764], [2.162, 2.162, 0.764], [6.486, 6.486, 0.764], [6.486, 10.809, 0.764], [6.486, 2.162, 0.764], [2.162, 8.647, 2.293], [2.162, 12.971, 2.293], [2.162, 4.324, 2.293], [6.486, 8.647, 2.293], [6.486, 12.971, 2.293], [6.486, 4.324, 2.293], [4.324, 4.324, 3.822], [4.324, 8.647, 3.822], [4.324, 0.0, 3.822], [8.647, 4.324, 3.822], [8.647, 8.647, 3.822], [8.647, 0.0, 3.822], [4.324, 6.486, 5.35], [4.324, 10.809, 5.35], [4.324, 2.162, 5.35], [8.647, 6.486, 5.35], [8.647, 10.809, 5.35], [8.647, 2.162, 5.35], [6.479, 2.129, 6.889], [6.479, 6.457, 6.87], [6.47, 10.802, 6.868], [2.163, 2.173, 6.886], [2.165, 6.476, 6.856], [2.182, 10.844, 6.87], [2.22, 8.652, 8.343], [6.522, 8.633, 8.381], [6.37, 4.298, 8.411], [2.125, 4.342, 8.423], [6.437, 12.931, 8.445], [2.217, 0.019, 8.448], [0.022, 12.962, 9.89], [0.057, 8.672, 9.872], [8.563, 4.373, 9.884], [4.358, 8.507, 9.882], [4.208, 4.262, 10.049], [4.338, 0.058, 10.116], [8.105, 2.164, 11.187], [0.404, 6.553, 11.306], [0.14, 10.811, 11.438], [4.182, 10.623, 11.432], [4.785, 6.406, 11.489], [4.035, 2.215, 11.76], [2.144, 10.551, 12.955], [0.13, 7.916, 13.58], [5.968, 10.446, 13.58], [0.294, 1.858, 13.626], [5.796, 3.506, 13.648], [3.158, 6.178, 13.615], [3.084, 12.46, 13.805], [8.318, 10.365, 13.918], [2.606, 1.809, 14.066], [5.466, 5.929, 14.076], [8.042, 4.007, 14.306], [2.343, 8.342, 14.303], [5.302, 12.635, 14.386], [6.737, 8.38, 14.637], [0.988, 12.778, 14.691], [3.794, 4.091, 14.74], [1.141, 6.06, 14.79], [3.927, 10.391, 14.827], [6.908, 1.72, 14.841], [4.509, 8.039, 15.196], [7.453, 6.103, 15.231], [1.562, 3.756, 15.246], [7.43, 12.373, 15.247], [4.574, 1.74, 15.335], [1.569, 10.404, 15.308], [7.714, 9.664, 16.305], [1.989, 1.058, 16.379], [4.852, 5.343, 16.369], [7.707, 3.134, 16.496], [1.942, 7.444, 16.48], [4.8, 11.759, 16.511], [2.547, 5.107, 17.004], [2.498, 11.674, 17.021], [8.291, 7.323, 17.032], [5.426, 3.012, 17.081], [8.332, 0.776, 17.0], [5.416, 9.41, 16.943], [1.116, 2.978, 17.573], [1.096, 9.472, 17.538], [6.882, 5.159, 17.568], [4.008, 0.834, 17.602], [6.883, 11.598, 17.552], [4.002, 7.292, 17.561], [0.528, 5.346, 18.205], [0.501, 11.831, 18.242], [6.273, 7.501, 18.212], [3.395, 3.197, 18.238], [6.314, 1.005, 18.209], [3.402, 9.661, 18.188], [3.071, 5.982, 19.267], [3.053, 12.491, 19.296], [0.184, 8.172, 19.281], [5.958, 3.862, 19.31], [0.19, 1.655, 19.278], [5.941, 10.289, 19.249], [2.482, 8.346, 19.891], [2.476, 1.873, 19.916], [8.227, 10.502, 19.905], [5.355, 6.198, 19.919], [8.255, 4.023, 19.899], [5.355, 12.666, 19.89], [1.043, 6.196, 20.472], [1.028, 12.67, 20.505], [6.798, 8.342, 20.482], [3.925, 4.035, 20.507], [6.808, 1.864, 20.478], [3.918, 10.508, 20.461], [1.628, 3.844, 21.112], [1.622, 10.308, 21.087], [7.396, 5.988, 21.1], [4.512, 1.667, 21.099], [7.371, 12.461, 21.095], [4.502, 8.157, 21.111], [1.97, 7.507, 22.172], [1.96, 1.025, 22.182], [7.72, 9.656, 22.173], [4.854, 5.352, 22.195], [7.736, 3.176, 22.17], [4.837, 11.82, 22.167], [2.552, 5.168, 22.806], [2.543, 11.627, 22.784], [8.321, 7.307, 22.791], [5.444, 2.979, 22.796], [8.308, 0.811, 22.763], [5.43, 9.462, 22.807], [1.112, 2.996, 23.374], [1.109, 9.476, 23.353], [6.893, 5.137, 23.372], [3.989, 0.828, 23.367], [6.862, 11.614, 23.372], [3.997, 7.317, 23.395], [0.529, 5.356, 24.016], [0.506, 11.822, 23.979], [6.295, 7.49, 24.006], [3.418, 3.216, 23.979], [6.286, 0.991, 23.994], [3.395, 9.664, 23.999], [3.062, 6.011, 25.097], [3.044, 12.49, 25.05], [0.236, 8.152, 25.06], [5.953, 3.843, 25.084], [0.162, 1.654, 25.026], [5.933, 10.289, 25.079], [2.529, 8.353, 25.738], [2.453, 1.875, 25.609], [8.219, 10.493, 25.675], [5.35, 6.233, 25.744], [8.244, 4.018, 25.697], [5.363, 12.634, 25.709], [1.031, 6.232, 26.286], [1.004, 12.685, 26.231], [6.876, 8.313, 26.26], [3.933, 4.065, 26.283], [6.83, 1.837, 26.249], [3.881, 10.572, 26.266]]}, "structure_relaxed_in_r2scan": {"lattice_angstrom": [[8.647, 0.0, 0.0], [0.0, 12.971, 0.0], [-0.659, 5.901, 41.647]], "species": ["Ge", "Ge", "Ge", "Ge", "Ge", "Ge", "Ge", "Ge", "Ge", "Ge", "Ge", "Ge", "Ni", "Ni", "Ni", "Ni", "Ni", "Ni", "Ni", "Ni", "Ni", "Ni", "Ni", "Ni", "Ge", "Ge", "Ge", "Ge", "Ge", "Ge", "Te", "Te", "Te", "Te", "Te", "Te", "Zn", "Zn", "Zn", "Zn", "Zn", "Zn", "Te", "Te", "Te", "Te", "Te", "Te", "Zn", "Zn", "Zn", "Zn", "Zn", "Zn", "Te", "Te", "Te", "Te", "Te", "Te", "Zn", "Zn", "Zn", "Zn", "Zn", "Zn", "Te", "Te", "Te", "Te", "Te", "Te", "Zn", "Zn", "Zn", "Zn", "Zn", "Zn", "Te", "Te", "Te", "Te", "Te", "Te", "Zn", "Zn", "Zn", "Zn", "Zn", "Zn", "Te", "Te", "Te", "Te", "Te", "Te", "Zn", "Zn", "Zn", "Zn", "Zn", "Zn", "Te", "Te", "Te", "Te", "Te", "Te", "Zn", "Zn", "Zn", "Zn", "Zn", "Zn", "Te", "Te", "Te", "Te", "Te", "Te", "Ni", "Ge", "Ge", "Ge", "Ge", "Ge", "Ge", "Ni", "Ni", "Ni", "Ni", "Ni", "Ni", "Ni", "Ni", "Ni", "Ni", "Ni", "Ni", "Ge", "Ge", "Ge", "Ge", "Ge", "Ge", "Ge", "Ge", "Ge", "Ge", "Ge", "Ge", "Ni", "Ni", "Ni", "Ni", "Ni", "Ni", "Ni", "Ni", "Ni", "Ni", "Ni", "Ni", "Ge", "Ge", "Ge", "Ge", "Ge", "Ge", "Ge", "Ge", "Ge", "Ge", "Ge", "Ge", "Ni", "Ni", "Ni", "Ni", "Ni", "Ni", "Ni", "Ni", "Ni", "Ni", "Ni", "Ni", "Ge", "Ge", "Ge", "Ge", "Ge", "Ge", "Ge", "Ge", "Ge", "Ge", "Ge", "Ge", "Ni", "Ni", "Ni", "Ni", "Ni", "Ni", "Ni", "Ni", "Ni", "Ni", "Ni", "Ni", "Ge", "Ge", "Ge", "Ge", "Ge", "Ge", "Ge", "Ge", "Ge", "Ge", "Ge", "Ge", "Ni", "Ni", "Ni", "Ni", "Ni", "Ni", "Ni", "Ni", "Ni", "Ni", "Ni", "Ni"], "cartesian_positions_angstrom": [[5.181, 8.734, -14.922], [5.4, 2.537, -14.682], [2.247, 4.375, -14.77], [2.293, 10.828, -14.764], [8.067, 6.487, -14.715], [8.069, 0.049, -14.728], [8.341, 3.72, -13.618], [2.54, 8.135, -13.722], [8.446, 10.18, -13.611], [5.582, 12.424, -13.56], [5.541, 5.855, -13.549], [2.509, 1.644, -13.539], [3.232, 12.299, -13.286], [6.148, 10.012, -13.254], [3.195, 5.843, -13.25], [6.26, 3.543, -12.384], [0.262, 7.898, -13.089], [0.245, 1.423, -13.059], [4.647, 7.961, -12.781], [4.675, 1.519, -12.73], [7.678, 12.134, -12.486], [1.734, 3.735, -12.5], [1.818, 10.047, -12.408], [7.669, 5.724, -12.421], [4.015, 3.824, -12.315], [4.122, 10.357, -12.28], [6.84, 7.997, -12.028], [1.317, 12.44, -11.965], [6.886, 1.39, -11.848], [1.394, 6.153, -11.772], [6.632, 4.701, -10.13], [1.988, 8.634, -10.136], [6.682, 12.644, -9.903], [2.03, 4.225, -9.899], [2.182, 0.501, -9.722], [6.462, 8.964, -9.656], [4.399, 4.407, -8.586], [4.4, 12.895, -8.436], [4.108, 8.598, -8.505], [8.686, 8.614, -8.358], [8.532, 4.258, -8.384], [0.085, 12.966, -8.285], [4.371, 2.197, -6.976], [4.3, 6.476, -6.916], [4.308, 10.763, -6.893], [-0.027, 2.167, -6.814], [0.007, 6.445, -6.865], [8.674, 10.783, -6.822], [6.486, 10.809, -5.35], [6.486, 2.162, -5.35], [6.486, 6.486, -5.35], [2.162, 10.809, -5.35], [2.162, 2.162, -5.35], [2.162, 6.486, -5.35], [6.486, 12.971, -3.822], [6.486, 4.324, -3.822], [6.486, 8.647, -3.822], [2.162, 12.971, -3.822], [2.162, 4.324, -3.822], [2.162, 8.647, -3.822], [0.0, 8.647, -2.293], [0.0, 0.0, -2.293], [0.0, 4.324, -2.293], [4.324, 8.647, -2.293], [4.324, 0.0, -2.293], [4.324, 4.324, -2.293], [0.0, 10.809, -0.764], [0.0, 2.162, -0.764], [0.0, 6.486, -0.764], [4.324, 10.809, -0.764], [4.324, 2.162, -0.764], [4.324, 6.486, -0.764], [2.162, 6.486, 0.764], [2.162, 10.809, 0.764], [2.162, 2.162, 0.764], [6.486, 6.486, 0.764], [6.486, 10.809, 0.764], [6.486, 2.162, 0.764], [2.162, 8.647, 2.293], [2.162, 12.971, 2.293], [2.162, 4.324, 2.293], [6.486, 8.647, 2.293], [6.486, 12.971, 2.293], [6.486, 4.324, 2.293], [4.324, 4.324, 3.822], [4.324, 8.647, 3.822], [4.324, 0.0, 3.822], [8.647, 4.324, 3.822], [8.647, 8.647, 3.822], [8.647, 0.0, 3.822], [4.324, 6.486, 5.35], [4.324, 10.809, 5.35], [4.324, 2.162, 5.35], [8.647, 6.486, 5.35], [8.647, 10.809, 5.35], [8.647, 2.162, 5.35], [6.481, 2.14, 6.892], [6.478, 6.457, 6.87], [6.468, 10.816, 6.864], [2.164, 2.174, 6.894], [2.164, 6.482, 6.859], [2.183, 10.851, 6.869], [2.206, 8.664, 8.332], [6.501, 8.645, 8.356], [6.363, 4.306, 8.413], [2.118, 4.352, 8.424], [6.445, 12.941, 8.439], [2.227, 0.016, 8.452], [0.03, 12.991, 9.888], [0.029, 8.724, 9.836], [8.551, 4.405, 9.886], [4.345, 8.519, 9.866], [4.197, 4.277, 10.059], [4.353, 0.072, 10.113], [8.11, 2.189, 11.213], [0.408, 6.617, 11.263], [0.105, 10.836, 11.433], [4.21, 10.631, 11.437], [4.782, 6.422, 11.491], [4.008, 2.215, 11.754], [2.13, 10.559, 12.943], [0.15, 7.89, 13.581], [5.958, 10.426, 13.6], [0.28, 1.824, 13.651], [5.768, 3.465, 13.669], [3.189, 6.113, 13.625], [3.115, 12.455, 13.816], [8.328, 10.345, 13.894], [2.585, 1.809, 14.086], [5.484, 5.886, 14.094], [8.027, 4.004, 14.321], [2.375, 8.296, 14.293], [5.342, 12.642, 14.391], [6.755, 8.373, 14.644], [1.025, 12.738, 14.718], [3.805, 4.061, 14.786], [1.166, 6.05, 14.79], [3.944, 10.398, 14.87], [6.908, 1.724, 14.859], [4.525, 8.021, 15.208], [7.482, 6.106, 15.233], [1.549, 3.755, 15.266], [7.452, 12.357, 15.254], [4.563, 1.703, 15.373], [1.586, 10.353, 15.298], [7.708, 9.667, 16.3], [1.986, 1.059, 16.388], [4.843, 5.36, 16.381], [7.697, 3.158, 16.505], [1.932, 7.457, 16.473], [4.805, 11.8, 16.518], [2.527, 5.115, 17.02], [2.493, 11.643, 17.012], [8.274, 7.316, 17.058], [5.408, 3.016, 17.096], [8.317, 0.781, 17.006], [5.397, 9.418, 16.963], [1.102, 2.97, 17.597], [1.067, 9.468, 17.556], [6.857, 5.163, 17.594], [3.984, 0.84, 17.642], [6.871, 11.589, 17.565], [3.979, 7.296, 17.584], [0.524, 5.377, 18.225], [0.506, 11.858, 18.244], [6.261, 7.534, 18.236], [3.394, 3.231, 18.264], [6.311, 1.038, 18.219], [3.392, 9.686, 18.194], [3.079, 5.948, 19.27], [3.045, 12.444, 19.284], [0.197, 8.132, 19.289], [5.965, 3.827, 19.32], [0.201, 1.613, 19.28], [5.946, 10.26, 19.256], [2.521, 8.326, 19.876], [2.505, 1.857, 19.91], [8.242, 10.487, 19.881], [5.375, 6.194, 19.928], [8.285, 4.005, 19.885], [5.362, 12.673, 19.876], [1.068, 6.19, 20.51], [1.048, 12.655, 20.531], [6.824, 8.329, 20.51], [3.947, 4.035, 20.542], [6.834, 1.852, 20.509], [3.928, 10.51, 20.487], [1.638, 3.807, 21.128], [1.619, 10.263, 21.08], [7.406, 5.941, 21.108], [4.52, 1.646, 21.116], [7.371, 12.421, 21.1], [4.517, 8.133, 21.13], [1.975, 7.538, 22.183], [1.946, 1.058, 22.176], [7.696, 9.698, 22.167], [4.856, 5.391, 22.209], [7.738, 3.205, 22.174], [4.824, 11.859, 22.173], [2.543, 5.17, 22.8], [2.513, 11.629, 22.747], [8.308, 7.301, 22.764], [5.425, 2.986, 22.801], [8.276, 0.816, 22.748], [5.397, 9.472, 22.816], [1.097, 2.998, 23.395], [1.077, 9.489, 23.329], [6.882, 5.135, 23.39], [3.958, 0.848, 23.388], [6.829, 11.623, 23.389], [3.987, 7.332, 23.433], [0.534, 5.386, 24.035], [0.493, 11.849, 23.982], [6.304, 7.512, 24.015], [3.414, 3.256, 24.015], [6.279, 1.022, 24.01], [3.361, 9.69, 24.031], [3.088, 5.969, 25.109], [3.049, 12.46, 25.024], [0.304, 8.13, 25.047], [5.967, 3.833, 25.099], [0.169, 1.619, 25.028], [5.935, 10.262, 25.094], [2.608, 8.314, 25.808], [2.473, 1.857, 25.604], [8.234, 10.496, 25.664], [5.362, 6.269, 25.782], [8.267, 4.011, 25.71], [5.404, 12.631, 25.71], [1.072, 6.218, 26.294], [1.033, 12.662, 26.232], [6.943, 8.293, 26.223], [3.968, 4.051, 26.309], [6.84, 1.841, 26.265], [3.875, 10.596, 26.245]]}}], "notes_on_the_results": {"notes": ["in cells 1 and 2 the two interfaces together are rich in the semiconductor's anions, as the search could choose among a face's endings and add atoms; a real contact with fewer to draw on could have another barrier", "the search could add or remove atoms at the chemical potentials given, as if from a reservoir, and the interface energy includes what that gained; had the two crystals been their only source, with pure elements left over, the same cells would give 1.53 J/m², or less if those elements reacted in turn", "the calculated gap is 0.2 to 0.4 eV narrower than the measured one"]}, "run_times": ["structure search with the learned potential PET-MAD, 3 runs (66 to 235 atoms): 582 to 1,350 s each on 16 vCPUs (AMD EPYC).", "r²SCAN relaxation in our DFT code (66 atoms): 70 s on 16 vCPUs (AMD EPYC).", "r²SCAN single point in our DFT code (66 atoms): 319 s on 16 vCPUs (Intel Xeon).", "r²SCAN relaxation in our DFT code (235 atoms): 579 s on 60 vCPUs (AMD EPYC).", "r²SCAN single point in our DFT code (235 atoms): 549 s on 60 vCPUs (Intel Xeon)."]}